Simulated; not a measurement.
{"step": "TiF4* + Si* → TiF3* + SiF*", "face": "C49-TiSi₂(021)", "about": "Part of a network of reactions for the thermal atomic layer deposition of TiSi2 on itself. The slab was cut from the crystal at rev-vdW-DF2's lattice (a = 3.537, b = 13.585, c = 3.572 Å), and is 8.6 Å thick, with its lowest 56% of atoms held and Si outermost. In rev-vdW-DF2 it had the lowest surface energy, by only 0.1%, of 34 endings of 9 low-index faces that aren't polar, each in its smallest cell, at chemical potentials midway between those of the film's equilibria with its two neighbouring solids. In rev-vdW-DF2's tests of this slab with Cl, CO and an adatom, a finer k-mesh than the energies' moved an energy of adsorption by up to 0.010 eV (0.7%), a wider cell (where the site was the same) by 0.01 eV (0.8%), and more held layers by 0.04 eV (3.3%), where the percentages are of those energies' mean size. By rev-vdW-DF2's static energies this ending would take up more Si even at the film's Si-poor limit, so a lone fragment here binds to a face that would probably be partly covered. The solid TiSi2 of a cycle's reactions is the usual form, against which this one's static energy is -0.015 eV an atom in rev-vdW-DF2. The film is taken to be this form of the crystal, though it may grow in another, or be amorphous.", "method": "Plane-wave PAW DFT in our DFT code. rev-vdW-DF2 made the structures and vibrations, from starts that learned potentials proposed, and r²SCAN+rVV10, optB88-vdW and RPBE are single points on those structures. optB88-vdW is close kin to rev-vdW-DF2, so their agreement shows little, and RPBE has no dispersion, so it binds large fragments too weakly. A star marks what is adsorbed. Each fragment is alone in its cell on a clean face, where a film that grows is crowded and rough. Energies are electronic, with no zero-point energy unless they say so. The slab is Ti30Si60, with its lowest 50 atoms held, in a cell of 1.36 nm² by 27.5 Å, with a dipole correction. Its k-mesh is 2×2 shifted for structures and 3×3 for energies, which are extrapolated from a Gaussian smearing of 0.2 eV. Each energy had a search for lower electronic states. rev-vdW-DF2's also tested for a magnet, and the other methods have spin only where it found one. Wavenumbers are with the slab held still, so by the reduced mass the stretch of a bond to one of its atoms is too low, by up to about half where that atom is much the lighter. Reactants and products are each at their lowest found, and apart, from runs that aren't among those timed here. For a metal complex that any cycle doses, a whole silane, H2, O2, O3 and N2O, that is only among the forms in which it lands from the gas. Atoms count as bonded within 1.22 times the sum of their covalent radii plus 0.1 Å, and hollows of different stacking aren't told apart.", "search": "The learned potential PET-MAD began 18 scans and 40 guesses with the bonds half made, and refined the lowest, which it also tried at 24 other places. Another learned potential climbed from 32 copies of the lowest tops. DFT tried 3 of the lowest paths, and a lower one may exist. Moves between sites and conformers are taken to be faster than the step. One calculator jumped between all these structures, which is the likely cause of any warning on its trajectory's energy.", "known_errors": ["Against 15 barriers of small molecules on Ru, Rh, Ir and NiAl, derived from measurements (three are those of functionals that match molecular beams, one of them RPBE), the mean absolute error was 0.41 eV (46% of the mean size) in rev-vdW-DF2, 0.50 (55%) in r²SCAN+rVV10, 0.35 (39%) in optB88-vdW and 0.16 (18%) in RPBE. On average rev-vdW-DF2 put the 7 from the gas 0.56 eV (77%) too low, the 5 splittings on the surface 0.29 eV (31%) too low and the 3 recombinations 0.28 eV (22%) too high. In rev-vdW-DF2, 29 differences between them of over 0.2 eV (0.87 on average) were 58% off, and 86% had the right sign. So rev-vdW-DF2 missed our pass mark (0.2 eV and 25%, with differences under 50% off and 85% right in sign). RPBE met it. Trends between faces are barely tested. No measured case had a halogen, a precursor or a large ligand, or was on Mo or a silicide.", "In all 26 whole reactions that were checked against tabulated enthalpies (of metal halides, carbonyls and RuO₄), all four methods put the way from the gaseous precursor to the film too far uphill, by a mean 1.6 to 1.9 eV a molecule (47% to 57% of the mean size). Their spread doesn't show this error, and how it's shared among the steps is unknown.", "A random 162 steps were searched again on PET-MAD alone, about three times as hard and from another seed. In rev-vdW-DF2 its top was over 0.1 eV lower (about 14% of a typical barrier) in 24, and that much higher in 11. Only 10 of the lower ones were converged saddles that lead to the products, and those were at most 0.5 eV lower.", "As a test of the program alone, VASP made r²SCAN+rVV10 single points on the same structures for 1099 steps of smaller fragments without spin. Its barriers differed from our DFT code's by a mean 0.004 eV (0.6% of their mean size), and by at most 0.03."], "outcome": "The top is a saddle that was converged on DFT's forces, with a negative curvature along its mode. DFT relaxations from its two sides gave the structures before and after it. Those could stop at 0.05 eV/Å, so either may be a shelf and no true minimum. It's the highest point of a path of several stages, not all of which DFT followed.", "top_above_the_reactants_eV": {"rev-vdW-DF2": 0.27, "r²SCAN+rVV10": 0.2, "optB88-vdW": 0.27, "RPBE": 0.75, "range": "0.55 eV, 148% of their mean size (0.07 eV without RPBE)"}, "reaction_energy_eV": {"rev-vdW-DF2": -1.16, "r²SCAN+rVV10": -1.41, "optB88-vdW": -1.07, "RPBE": -0.46, "range": "0.95 eV, 93% of their mean size (0.34 eV without RPBE)", "signs": "agree"}, "rates": {"about": "By transition-state theory, at kT/h over the highest in free energy of the top and the two sides, with no tunnelling, diffusion or count of equivalent paths. Where two fragments meet, a constant is per site, and is to be multiplied by both coverages. The adsorbate's atoms vibrate harmonically on a rigid slab, with imaginary modes and those under 50 cm⁻¹ raised to that, which understates the entropy of what is loosely bound.", "°C": [200, 300, 400], "forward": {"rev-vdW-DF2_zero_point_change_to_the_top_eV": -0.03, "rev-vdW-DF2_prefactor_over_the_top_at_300_°C_per_s": "3.3e+11", "log10_rate_constant_per_s": {"rev-vdW-DF2": [8.9, 9.4, 9.7], "r²SCAN+rVV10": [9.7, 10.0, 10.3], "optB88-vdW": [9.0, 9.4, 9.8], "RPBE": [3.8, 5.2, 6.1], "range": [5.9, 4.8, 4.2], "range_without_RPBE": [0.8, 0.6, 0.6]}}, "backward": {"rev-vdW-DF2_zero_point_change_to_the_top_eV": -0.05, "rev-vdW-DF2_prefactor_over_the_top_at_300_°C_per_s": "7.0e+13", "log10_rate_constant_per_s": {"rev-vdW-DF2": [-1.0, 1.6, 3.5], "r²SCAN+rVV10": [-2.9, 0.1, 2.2], "optB88-vdW": [0.1, 2.5, 4.3], "RPBE": [1.3, 3.6, 5.2], "range": [4.2, 3.5, 3.0], "range_without_RPBE": [3.0, 2.4, 2.1]}}}, "in_rev-vdW-DF2": {"apart": {"TiF4*": "no bond to the slab", "Si*": "Si to 2 Si and 2 Ti", "TiF3*": "Ti to 3 Si and 2 Ti; F to 1 Ti (×2)", "SiF*": "Si to 4 Si and 2 Ti"}, "along_the_path": {"before": {"eV_against_the_top_on_the_structures_mesh": -0.22, "parting_Ti1–F3_Å": 1.78, "forming_F3–Si6_Å": 3.55, "bonded": "Ti to 1 Si; F to 1 Ti; Si to 2 Si and 2 Ti"}, "top": {"eV_against_the_top_on_the_structures_mesh": 0.0, "parting_Ti1–F3_Å": 1.91, "forming_F3–Si6_Å": 2.05, "bonded": "Ti to 2 Si; F to 1 Ti; Si to 2 Si and 1 Ti"}, "after": {"eV_against_the_top_on_the_structures_mesh": -0.4, "parting_Ti1–F3_Å": 3.54, "forming_F3–Si6_Å": 1.61, "bonded": "Ti to 2 Si; Si to 2 Si and 2 Ti"}}, "at_the_top": {"bonds_to_the_slab_Å": {"Ti1–Si(s)": [2.7, 3.08], "F5–Ti(s)": [2.28], "Si6–Si(s)": [2.27, 2.33], "Si6–Ti(s)": [3.02]}, "own_bonds_Å": {"Ti1–F2": 1.79, "Ti1–F3": 1.91, "Ti1–F4": 1.76, "Ti1–F5": 1.9, "F3–Si6": 2.05}, "bader_charge_e": -0.22, "bader_charges_e": {"Ti1": 2.15, "F2": -0.61, "F3": -0.77, "F4": -0.58, "F5": -0.74, "Si6": 0.33}, "work_function_eV": {"clean": 4.95, "with_it": 5.27}, "d_band_centre_of_the_bonded_atoms_when_clean_eV": 1.01, "largest_move_of_a_slab_atom_Å": 0.21, "wavenumbers_cm-1": "112i 40 55 63 89 97 123 172 176 197 204 241 242 337 424 486 650 714", "structure_Å": "Ti1 0.00 0.00 1.99; F2 -0.90 -1.31 2.82; F3 -1.37 1.30 2.25; F4 1.24 0.68 3.05; F5 1.14 -1.19 1.05; Si6 -2.95 2.15 1.26; Si(s) 0.59 1.20 -0.36; Si(s) -1.78 -1.55 0.02; Ti(s) 0.69 -1.51 -1.17; Ti(s) -1.96 0.82 -1.26; Si(s) -2.02 3.45 -0.37; Si(s) -4.33 0.68 0.10"}}, "notes": ["TiF4* is taken as it lands from the gas, with no full bond from its Ti to the slab. A form with one may be much lower, and may be the one in which it lands on another face."], "doubts": ["Some of these results are doubtful; see the notes after them."], "notes_on_the_results": {"doubts": ["TiF3* moves an atom of the slab by 1.23 Å, so it doesn't simply lie on the face as that was cut."]}, "run_times": ["a search for a fragment's poses with the learned potential PET-MAD (95 atoms): 435 s on 16 vCPUs (AMD EPYC).", "a search for a step's saddles with the learned potential PET-MAD (96 atoms): 1,877 s on 16 vCPUs (AMD EPYC).", "rev-vdW-DF2 search for a saddle and its ends in our DFT code, with the learned potential PET-MAD choosing the steps, 2 runs (96 atoms): 409 to 2,819 s each on 16 vCPUs (AMD EPYC, Intel Xeon).", "rev-vdW-DF2 relaxation of a slab in our DFT code (90 atoms): 52 s on 16 vCPUs (Intel Xeon).", "rev-vdW-DF2 single point on a slab in our DFT code, with a search for lower electronic states, 3 runs (90 to 96 atoms): 22 to 345 s each on 16 vCPUs (AMD EPYC).", "r²SCAN+rVV10 single point on a slab in our DFT code, with a search for lower electronic states, 2 runs (90 to 96 atoms): 124 to 336 s each on 16 vCPUs (AMD EPYC, Intel Xeon).", "optB88-vdW single point on a slab in our DFT code, with a search for lower electronic states, 2 runs (90 to 96 atoms): 56 to 68 s each on 16 vCPUs (AMD EPYC, Intel Xeon).", "RPBE single point on a slab in our DFT code, with a search for lower electronic states, 2 runs (90 to 96 atoms): 38 to 39 s each on 16 vCPUs (AMD EPYC).", "searches for saddles and their ends with a learned potential, and not DFT (96 atoms): 29 s on one shared H100.", "rev-vdW-DF2 force constants of an adsorbate by finite differences in our DFT code (96 atoms): 708 s on 16 vCPUs (Intel Xeon)."]}